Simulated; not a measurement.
{"formula": "TlWAsO6", "space_group": "Ima2", "property": "spin–orbit splittings at the band edges", "method": {"name": "r²SCAN with spin–orbit coupling", "program": "dft", "known_error": "In our tests on 11 semiconductors with no atom heavier than tellurium, r²SCAN's split-off energies were typically 5% under the measured ones (in Carrier and Wei, arXiv:cond-mat/0403409), while its gaps are usually too narrow, and its spin splittings have had only one test against measurement (Sakano et al., arXiv:1205.3005)."}, "notes": ["The bands, and so the gap, were made self-consistent with spin–orbit coupling, with no atom moved.", "Coordinates of k are in the reciprocal axes of the conventional cell.", "The remaining notes are on the crystal's structure and ground state.", "The gap in r²SCAN is typically 20 to 30% too narrow, by our tests."], "values": {"r²SCAN_gap_without_the_coupling_eV": 2.85, "r²SCAN_gap_with_the_coupling_eV": 2.84, "valence_top_at": "near k = (0, 0.96, 0)", "conduction_bottom_at": "near k = (0.04, 0, 0)", "valence_spin_splitting_meV": 5, "valence_spin_splitting_coefficient_α_eV_Å": 0.11, "conduction_spin_splitting_meV": 16, "conduction_spin_splitting_coefficient_α_eV_Å": 0.2}, "structure": {"cell": {"a": 6.784, "b": 9.746, "c": 7.344}, "sites": [["Tl", "4b", 0.25, 0.145, 0], ["W", "4b", 0.25, 0.7371, 0.2088], ["As", "4a", 0, 0, 0.4287], ["O", "4b", 0.25, 0.0667, 0.4248], ["O", "4b", 0.25, 0.6717, 0.435], ["O", "8c", 0.0537, 0.6248, 0.1068], ["O", "8c", 0.0537, 0.6271, 0.7525]], "relaxed_in": "r²SCAN", "starting_structure": "a guess, made by putting other elements into another crystal's structure, and relaxing or resizing it with learned potentials"}, "ground_state": {"method": "r²SCAN", "program": "dft", "energy_above_hull_meV_per_atom": 9, "magnetic_order": "none"}, "notes_on_the_results": {"notes": ["Without the coupling, neither edge is a threefold level that lies clear of the other bands, so no split-off energy is given.", "Spins at the valence edge: the band's two branches lie 4.8 meV apart. The edge lies 0.027 Å⁻¹ from the zone-boundary point k = (0, 1, 0), where time reversal makes them meet, and 2.1 meV higher than the band there. Near that point they part by 2αk, with a linear coefficient α of 0.11 eV Å along [0 1 0] and next to nothing across it. The spins keep mostly to one axis, along [1 0 0]. Their component along it makes up 97% of their squared length, with each direction of k weighted by its splitting squared. Rashba's pattern makes up 66% of the spins' squared length, with the same weights.", "Spins at the conduction edge: the band's two branches lie 16 meV apart. The edge lies 0.039 Å⁻¹ from Γ, where time reversal makes them meet, and 3.5 meV lower than the band there. Near Γ they part by 2αk, with a linear coefficient α of 0.20 eV Å along [1 0 0], 0.11 along [0 1 0], and next to nothing at right angles to both. The spins turn the opposite way to k as k goes round the point, in Dresselhaus's pattern. Their component along any one axis makes up at most 79% of their squared length, with each direction of k weighted by its splitting squared. Rashba's pattern makes up 9% of the spins' squared length, with the same weights."]}, "run_times": {"this_property": ["r²SCAN+SOC single point with band energies (18 atoms, 45 k-points, with a search for the band edges over many further k-points): 64 s on 16 vCPUs (Intel Xeon)."]}}